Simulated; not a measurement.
{"formula": "Co3(PO4)2", "space_group": "P2_1/c", "property": "electronic permittivity and Born charges", "method": {"name": "HSE06 perturbation theory, with the ions held, on the structure from r²SCAN+U (U = 2.3 eV on Co), in its magnetic order and averaged over that order's domains", "program": "dft", "known_error": "In our tests of HSE06 on 15 magnetic insulators, beside four in which it gave no value or didn't finish, the electronic permittivity was typically 6% from the measured one, and no crystal's mean error was much over 10%, except in two compounds of Eu, whose values were 20 and 51% too high."}, "notes": ["The indices and the reflectance, at normal incidence, hold well below the gap and above the vibrations, and the polarisability is by Clausius and Mossotti's relation. A single permittivity is a mean over directions, and the single index and the reflectance follow from the mean electronic permittivity. The principal indices are listed lowest first, and the birefringence is their spread.", "Tensors have x along a and y in the plane of a and b, and a Born tensor is that of the atom at its site's listed position, with a row for each direction of the field. An element's sites are numbered in the structure's order.", "The structure's stability wasn't tested in HSE06.", "The remaining notes are on the crystal's structure and ground state.", "In our tests on oxides, the gap in r²SCAN with a U missed measured ones by 0.5 eV on average, and was about as often too wide as too narrow.", "r²SCAN+U can choose the wrong magnetic order, or give one to a crystal that really has none."], "caution": "The crystal's structure or ground state is in some doubt; see the notes after the results.", "structure": {"cell": {"a": 5.942, "b": 4.758, "c": 10.297, "beta": 91.35}, "sites": [["Co", "2a", 0, 0, 0], ["Co", "4e", 0.2636, 0.0166, 0.7253], ["P", "4e", 0.2428, 0.5718, 0.9034], ["O", "4e", 0.0302, 0.7237, 0.8403], ["O", "4e", 0.2251, 0.2509, 0.8974], ["O", "4e", 0.25, 0.6854, 0.043], ["O", "4e", 0.4354, 0.6833, 0.8204]], "relaxed_in": "r²SCAN+U (U = 2.3 eV on Co)", "starting_structure": "a calculated one from the Materials Project"}, "values": {"electronic_permittivity": 3.08, "refractive_index": 1.75, "principal_refractive_indices": [1.7, 1.776, 1.786], "birefringence": 0.086, "reflectance_below_the_gap": 0.075, "electronic_polarisability_Å3_per_formula_unit": 14.2, "electronic_permittivity_tensor": [[3.01, 0, -0.15], [0, 3.15, 0], [-0.15, 0, 3.07]], "born_charges_e": [{"site": "Co1", "mean": 2.16, "tensor": [[1.88, -0.19, -0.43], [-0.07, 2.75, -0.08], [-0.53, 0.04, 1.85]]}, {"site": "Co2", "mean": 2.37, "tensor": [[2.44, -0.01, -0.03], [-0.11, 2.19, -0.01], [-0.01, -0.06, 2.49]]}, {"site": "P", "mean": 3.54, "tensor": [[3.39, 0.08, -0.41], [-0.17, 3.75, -0.04], [-0.33, 0.07, 3.48]]}, {"site": "O1", "mean": -1.79, "tensor": [[-2.02, 0.12, -0.24], [0.11, -1.75, 0.07], [-0.19, 0.05, -1.6]]}, {"site": "O2", "mean": -1.73, "tensor": [[-1.18, -0.28, 0.27], [-0.26, -2.6, -0.17], [0.26, -0.12, -1.42]]}, {"site": "O3", "mean": -1.69, "tensor": [[-1.28, 0.29, 0], [0.28, -1.46, -0.05], [0.04, -0.19, -2.34]]}, {"site": "O4", "mean": -1.78, "tensor": [[-2.3, -0.03, 0.63], [0.12, -1.51, 0.37], [0.5, 0.47, -1.53]]}]}, "ground_state": {"method": "r²SCAN+U", "program": "dft", "energy_above_hull_meV_per_atom": 5, "magnetic_order": "ferrimagnetic", "kind_of_order_is_decided_in_this_method": false}, "notes_on_the_results": {"notes": ["The remaining notes are on the crystal's structure and ground state.", "The crystal lies 5 meV per atom above another structure of this formula, a measured one (COD 1536087) in space group P2_1/c too but with its atoms arranged differently.", "The magnetic order is undecided, since the lowest states are too close to rank with confidence.", "The gap depends on the order: in r²SCAN+U and on the same k-points, another state, with opposed spins and no net moment, has a gap that is 0.09 eV wider."]}, "run_times": {"this_property": ["HSE06 single point (26 atoms, 8 k-points, spin-polarised): 6.0 min on 16 vCPUs (AMD EPYC).", "HSE06 DFPT permittivity and Born charges with their ground state (26 atoms, 8 k-points, further k-points of its own for the field's response, spin-polarised): 7.4 min on 16 vCPUs (AMD EPYC).", "Together these used 3.6 vCPU-hours."]}}